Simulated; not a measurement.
{"formula": "AgCuFeF6", "space_group": "C2/c", "property": "band gap and magnetic moments under pressure", "method": {"name": "r²SCAN+U (U = 2.5 eV on Fe), from cells of slightly less and more volume with the shape and atoms relaxed, at 0 K", "program": "dft", "known_error": "In our tests of r²SCAN on nine mostly stiff crystals without moments, the gap's dE/d ln V was on average 1.0 eV from the measured one and its dE/dP 7 meV per GPa, though a soft crystal's error per GPa can be many times that, and those tests say nothing of a magnet's slopes."}, "notes": ["The remaining notes are on the crystal's structure and ground state.", "r²SCAN+U can choose the wrong magnetic order, or give one to a crystal that really has none."], "caution": "The crystal's structure or ground state is in some doubt; see the notes after the results.", "values": {"gap_slope_with_pressure_meV_per_GPa": -68.8, "gap_slope_with_log_volume_eV": 2.87, "least_direct_gap_slope_with_log_volume_eV": 2.84, "log_moment_slope_with_log_volume": 0.05, "hydrostatic_bulk_modulus_GPa": 41.8}, "structure": {"cell": {"a": 5.482, "b": 8.914, "c": 10.154, "beta": 91.49}, "sites": [["Ag", "4a", 0, 0, 0], ["Cu", "4e", 0, 0.3313, 0.25], ["Fe", "4e", 0, 0.6687, 0.25], ["F", "8f", 0.1275, 0.4955, 0.3538], ["F", "8f", 0.1527, 0.192, 0.8663], ["F", "8f", 0.1896, 0.181, 0.3444]], "relaxed_in": "r²SCAN+U (U = 2.5 eV on Fe)", "starting_structure": "a calculated one from the Alexandria database"}, "ground_state": {"method": "r²SCAN+U", "program": "dft", "energy_above_hull_meV_per_atom": 41, "band_gap_eV": 1.05, "magnetic_order": "antiferromagnetic"}, "notes_on_the_results": {"notes": ["With 2% less and more volume (steps of 0.02 in ln V), and the shape and atoms relaxed, in the same magnetic order, the pressure changes by +0.89 and −0.78 GPa, which is a bulk modulus of 41.8 GPa. Each 1% of volume changes a by 0.17%, b by 0.01% and c by 0.82%, and the angles too.", "The r²SCAN+U gap changes by −56 meV when squeezed and by +59 meV when stretched, so dE/d ln V is 2.87 eV and dE/dP is −68.8 meV per GPa.", "The least direct gap changes by −54 meV when squeezed and by +59 meV when stretched, so its dE/d ln V is 2.84 eV and its dE/dP is −67.9 meV per GPa.", "The integral of the spin density's size, which is 0.66 μB per atom, changes by −0.11% when squeezed and by +0.10% when stretched, so d ln m/d ln V is 0.05.", "The remaining notes are on the crystal's structure and ground state.", "The crystal's relaxation began in space group P-31c with 18 atoms in the primitive cell, and didn't keep that symmetry.", "The crystal has moments on Cu, which has no U, and in our tests on such compounds the gap in r²SCAN+U was typically a third of HSE06's."]}, "run_times": {"this_property": ["r²SCAN+U relaxation in a fixed cell, 7 runs (36 atoms, 90 k-points, spin-polarised): from 79 s (2 steps) to 3.3 min (6 steps) on 16 vCPUs (AMD EPYC), summing to 17 min.", "r²SCAN+U single point with band energies, 3 runs (36 atoms, 90 k-points, spin-polarised): from 74 s (bands at 58 k-points) to 85 s (bands at 57 k-points) on 16 vCPUs (AMD EPYC), summing to 4.0 min.", "Together these used 5.5 vCPU-hours."]}}